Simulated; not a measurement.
{"formula": "KMgH3", "space_group": "Pm-3m", "property": "Seebeck coefficient against doping and temperature", "of": {"carriers": "electrons"}, "method": {"name": "Boltzmann equation at a constant relaxation time, on r²SCAN's bands with spin–orbit coupling", "program": "The DFT code and BoltzTraP2 26.3.1", "known_error": "In our only tests with gaps over 1 eV in r²SCAN, on three oxides and TiCoSb, whose gaps reach 2.2 eV, it fell short of all 14 measured coefficients, typically by a third."}, "notes": ["BoltzTraP2 interpolated the bands from 101 k-points that symmetry leaves distinct, and misses further points near the edges by about 1 meV.", "Each mass is that of one parabolic band with as many electrons and the same conductivity or Seebeck coefficient.", "While one sign of carrier conducts, the coefficient depends on how the relaxation time changes with energy, and not on its length. The second set of values has scattering in proportion to the density of states, which in doped crystals missed measurements by more, nearly always falling short, and sometimes had the wrong sign.", "The highest power factor is sought among the dopings of 10¹⁷ to 10²¹ per cm³ that give the coefficient the carriers' own sign, and leave the Fermi level within 0.5 eV of the gap.", "Doping only moves the Fermi level in the static crystal's bands, which is crude at 10²¹ per cm³. Phonon drag and polarons are left out, and whether the crystal can be so doped or so heated isn't calculated.", "The remaining notes are on the crystal's structure and ground state.", "The gap in r²SCAN is typically 20 to 30% too narrow, by our tests."], "caution": "Some of these results are doubtful; see the notes after them.", "structure": {"cell": {"a": 3.992}, "sites": [["K", "1a", 0, 0, 0], ["Mg", "1b", 0.5, 0.5, 0.5], ["H", "3c", 0, 0.5, 0.5]], "relaxed_in": "r²SCAN", "starting_structure": "a measured one from the Crystallography Open Database"}, "values": {"net_doping_per_cm3": [1e+18, 1e+19, 1e+20, 1e+21], "seebeck_coefficient_microvolt_per_K": {"300 K": [-365, -179, -52, null], "600 K": [-455, -262, -98, null], "900 K": [-509, -313, -136, null]}, "seebeck_coefficient_with_scattering_by_density_of_states_microvolt_per_K": {"300 K": [-317, -138, -32, null], "600 K": [-407, -216, -66, null], "900 K": [-459, -264, -95, null]}, "conductivity_over_relaxation_time_1e18_per_ohm_m_s": {"300 K": [0.075, 0.75, 7.1, null], "600 K": [0.073, 0.73, 7.0, null], "900 K": [0.072, 0.71, 6.9, null]}, "fermi_level_above_the_conduction_band_bottom_eV": {"300 K": [-0.04, 0.03, 0.2, null], "600 K": [-0.14, -0.02, 0.19, null], "900 K": [-0.27, -0.08, 0.17, null]}, "conductivity_mass_in_electron_masses": {"300 K": [0.37, 0.38, 0.4, null], "600 K": [0.38, 0.39, 0.4, null], "900 K": [0.39, 0.4, 0.41, null]}, "seebeck_mass_in_electron_masses": {"300 K": [0.37, 0.37, 0.38, null], "600 K": [0.37, 0.37, 0.38, null], "900 K": [0.38, 0.38, 0.38, null]}, "highest_power_factor_over_relaxation_time_1e10_W_per_m_K2_s": {"300 K": 2.5, "600 K": 7.0, "900 K": 13}, "doping_at_that_power_factor_per_cm3": {"300 K": 2e+19, "600 K": 5e+19, "900 K": 1e+20}, "seebeck_coefficient_at_that_power_factor_microvolt_per_K": {"300 K": -128, "600 K": -135, "900 K": -136}, "gap_of_these_bands_eV": 3.2}, "ground_state": {"method": "r²SCAN", "program": "dft", "energy_above_hull_meV_per_atom": 0, "magnetic_order": "none"}, "notes_on_the_results": {"notes": ["The bands have a gap of 3.20 eV, against a gap of 3.20 eV without spin–orbit coupling.", "Within 0.3 eV of their bottom, the conduction bands have minima at R (one valley). Valleys with a barrier of under 15 meV between them count as one.", "A null Seebeck coefficient at one doping is where the Fermi level would lie over 0.5 eV beyond the gap, which wasn't calculated.", "The remaining notes are on the crystal's structure and ground state.", "Learned potentials relaxed some other structures of this formula and put them higher, and DFT didn't calculate them, so one may still be lower."]}, "run_times": {"this_property": ["r²SCAN+SOC single point with band energies, 3 runs (5 atoms, 128 k-points): from 7 s (bands at 40 k-points) to 7 s (bands at 25 k-points) on 4 vCPUs, summing to 21 s.", "BoltzTraP2, band interpolation and Boltzmann transport (5 atoms, 3 bands, 101 irreducible k-points): 5 s on 4 vCPUs (AMD EPYC).", "BoltzTraP2, band interpolation and search for valleys (5 atoms, 3 bands, 101 irreducible k-points): 3 s on 4 vCPUs (AMD EPYC).", "Together these used 1.9 vCPU-minutes."]}}